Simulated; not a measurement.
{"formula": "Na3HPo", "space_group": "Pm-3m", "property": "orbital make-up of the electronic states", "method": {"name": "r²SCAN, with Löwdin's projections of the states", "program": "our DFT code", "known_error": "In our tests on 61 crystals, our DFT code and VASP agreed within 0.05 eV on a centre and 1 point on a share nine times in ten, but another choice of orbitals often changes a share by 10 to 60% of itself, and typically moves a centre by 0.1 eV, or by 0.3 for an early metal's d and 0.7 for a metal's p."}, "notes": ["Our DFT code projects the states on free atoms' orbitals, made orthogonal by Löwdin's method, and our own script averages over energy, so counts and shares are approximate.", "A shell's centre is the mean energy of the middle 80% of its filled states, over all its element's atoms, and its marks are the means around their 10% and 90% points. Its count includes its share of the bonds, so a formally empty shell has one too.", "Energies are from the valence-band top, and states are counted down to −12 eV, or −17 for Po 6p. A shell may have gaps between its marks, so its centre is a mean and needn't be a level. Weight in a distant band can pull a mark far out, and the centre too.", "The shares of the highest filled and the lowest empty state are means over any states that are degenerate with them. Those within 0.3 eV can differ, since a flatter band nearby can outweigh that state.", "These states are calculated without spin–orbit coupling, which would split Po 6p.", "The remaining notes are on the crystal's structure and ground state.", "Nearly all the compounds of Po from which the hull is built are copies of like elements' compounds, so a missing competing phase is likelier than usual.", "Without spin–orbit coupling, the gap in r²SCAN of a compound of Pb, Bi or Po can be far wider than the real one, as it is in PbTe and Bi₂Te₃.", "With spin–orbit coupling a gap in r²SCAN is usually too narrow, so it needn't be nearer the real one than the gap without."], "caution": "Some of these results are doubtful; see the notes after them.", "values": {"filled_shells": {"H 1s": {"electrons_per_atom": 1.6, "centre_eV": -2.26, "lower_mark_eV": -3.1, "upper_mark_eV": -0.8}, "Po 6p": {"electrons_per_atom": 5.3, "centre_eV": -0.96, "lower_mark_eV": -2.0, "upper_mark_eV": -0.3}}, "shares_within_0.3_eV_of_the_valence_band_top_percent": {"Po 6p": 96, "H 1s": 1, "the rest": 2}, "shares_within_0.3_eV_of_the_conduction_band_bottom_percent": {"Po 6p": 3, "H 1s": 1, "the rest": 96}, "shares_of_the_highest_filled_state_percent": {"Po 6p": 99, "the rest": 1}, "shares_of_the_lowest_empty_state_percent": {"the rest": 100}}, "structure": {"cell": {"a": 4.81}, "sites": [["Na", "3c", 0, 0.5, 0.5], ["H", "1b", 0.5, 0.5, 0.5], ["Po", "1a", 0, 0, 0]], "relaxed_in": "r²SCAN", "starting_structure": "a guess, made by putting other elements into another crystal's structure, with its cell estimated from like compounds, by learned potentials and a fit to DFT's volumes"}, "ground_state": {"method": "r²SCAN", "program": "our DFT code", "energy_above_hull_meV_per_atom": 0, "magnetic_order": "none"}, "notes_on_the_results": {"notes": ["The rest of the states lies in shells that aren't named, such as most elements' outer s, or in no orbital, as between the atoms. At the conduction-band bottom it is so large that the named shells are a poor description. Most metals' empty p shells aren't projected on, so their neighbours' counts and shares take in part of that weight."]}, "run_times": {"this_property": ["Our DFT code, r²SCAN single point with density of states (5 atoms, 5×5×5 k-mesh, 12×12×12 k-mesh for the density of states): 10 s on 4 vCPUs (Intel Xeon)."]}}